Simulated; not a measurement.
{"formula": "Sc5PdAu4", "space_group": "P4/mmm", "property": "Bader charges", "method": {"name": "r²SCAN, with Bader's analysis of the density", "program": "our DFT code", "known_error": "In our tests on over 100 crystals, our DFT code's and VASP's mean charges of an element differed by 0.01 e in the median, and by about 0.3 e at most, in perchlorates, where our DFT code's match a calculation with all the electrons."}, "notes": ["A Bader charge is not an oxidation state: in a salt it's usually smaller, and in an alloy it also counts how the atoms share the space.", "Our own script averages the atoms' charges, and gives any maximum of the density on a bond between two like atoms of a non-metal or metalloid to those atoms.", "Electrons between the atoms, as in an electride, count as an atom's unless the density has a maximum there.", "The values leave out spin–orbit coupling."], "values": {"mean_charges_e": {"Sc": 1.65, "Pd": -1.62, "Au": -1.66}, "mean_basin_volumes_Å3": {"Sc": 11.0, "Pd": 25.5, "Au": 27.6}}, "structure": {"cell": {"a": 3.369, "c": 16.814}, "sites": [["Sc", "1a", 0, 0, 0], ["Sc", "2g", 0, 0, 0.202], ["Sc", "2g", 0, 0, 0.4043], ["Pd", "1d", 0.5, 0.5, 0.5], ["Au", "2h", 0.5, 0.5, 0.1004], ["Au", "2h", 0.5, 0.5, 0.3039]], "relaxed_in": "r²SCAN", "starting_structure": "a calculated one from the Alexandria database"}, "ground_state": {"method": "r²SCAN", "program": "our DFT code", "energy_above_hull_meV_per_atom": 6, "magnetic_order": "none"}, "run_times": {"this_property": ["Our DFT code, r²SCAN single point with Bader charges (10 atoms, 484 k-points): 28 s on 4 vCPUs (AMD EPYC)."]}}